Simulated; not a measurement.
{"formula": "Mg14ZrCu", "space_group": "P-6m2", "property": "orbital make-up of the electronic states", "method": {"name": "r²SCAN, with Löwdin's projections of the states", "program": "our DFT code", "known_error": "In our tests on 61 crystals, our DFT code and VASP agreed within 0.05 eV on a centre and 1 point on a share nine times in ten, but another choice of orbitals often changes a share by 10 to 60% of itself, and typically moves a centre by 0.1 eV, or by 0.3 for an early metal's d and 0.7 for a metal's p."}, "notes": ["Our DFT code projects the states on free atoms' orbitals, made orthogonal by Löwdin's method, and our own script averages over energy, so counts and shares are approximate.", "A shell's centre is the mean energy of the middle 80% of its filled states, over all its element's atoms, and its marks are the means around their 10% and 90% points. Its count includes its share of the bonds, so a formally empty shell has one too.", "Energies are from the Fermi level, and states are counted down to −12 eV, or −17 for Zr 4d. A shell may have gaps between its marks, so its centre is a mean and needn't be a level. Weight in a distant band can pull a mark far out, and the centre too.", "Densities of states are of both spins, and are converged to about 5%, except beside narrow peaks and in dips. Those at the Fermi level are averaged over about 0.1 eV, so beside a steep edge they take in its tail."], "caution": "Some of these results are doubtful; see the notes after them.", "values": {"filled_shells": {"Zr 4d": {"electrons_per_atom": 4.1, "centre_eV": -1.01, "lower_mark_eV": -2.9, "upper_mark_eV": -0.2}, "Cu 3d": {"electrons_per_atom": 9.9, "centre_eV": -2.76, "lower_mark_eV": -3.1, "upper_mark_eV": -2.2}}, "states_at_the_fermi_level_per_eV_per_atom": 0.39, "mean_states_per_eV_per_atom_in_ranges_from_the_fermi_level": {"−1.5 to 0 eV": 0.49, "−0.3 to 0 eV": 0.38, "0 to 0.3 eV": 0.39, "0 to 1.5 eV": 0.42}, "shares_at_the_fermi_level_percent": {"Zr 4d": 25, "Cu 3d": 1, "the rest": 74}, "states_at_the_fermi_level_per_eV_per_atom_of_its_element": {"Zr 4d": 1.56, "Cu 3d": 0.05}}, "structure": {"cell": {"a": 6.309, "c": 9.993}, "sites": [["Mg", "2g", 0, 0, 0.2392], ["Mg", "3j", 0.8275, 0.1725, 0], ["Mg", "3k", 0.8362, 0.1638, 0.5], ["Mg", "6n", 0.4935, 0.5065, 0.2585], ["Zr", "1c", "1/3", "2/3", 0], ["Cu", "1d", "1/3", "2/3", 0.5]], "relaxed_in": "r²SCAN", "starting_structure": "a calculated one from the Alexandria database"}, "ground_state": {"method": "r²SCAN", "program": "our DFT code", "energy_above_hull_meV_per_atom": 62, "magnetic_order": "none"}, "notes_on_the_results": {"notes": ["Within 1.5 eV of the Fermi level the density of states, per eV and atom and averaged over about 0.1 eV, is highest (0.62) at −0.75 eV. Within 1.5 eV of the Fermi level it is lowest (0.31) at +1.45 eV.", "The rest of the states lies in shells that aren't named, such as most elements' outer s, or in no orbital, as between the atoms. At the Fermi level it is so large that the named shells are a poor description. Most metals' empty p shells aren't projected on, so their neighbours' counts and shares take in part of that weight."]}, "run_times": {"this_property": ["Our DFT code, r²SCAN single point with density of states (16 atoms, 196 k-points, 1,008-point k-mesh for the density of states): 43 s on 16 vCPUs (AMD EPYC)."]}}